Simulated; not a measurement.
{"formula": "Ba3CeTh2P6", "space_group": "C2/m", "property": "refractive index and optical absorption", "method": {"name": "r²SCAN+rVV10 by independent particles, moved to HSE06's gap, without excitons, local fields, phonons or spin–orbit coupling", "program": "dft", "known_error": "In our tests on 54 crystals with direct gaps over 1.2 eV, it missed the refractive index measured below the gap by 3% on average, while Abbe numbers were about a quarter too high, and absorption near the edge was often only half the measured."}, "notes": ["r²SCAN+rVV10 misplaces the f levels of Ce, so the transitions from or to them are unreliable.", "The onsets share the error of HSE06's gap. In our three tests on gaps that end in an empty f level, HSE06 without spin–orbit coupling lay 0 to 1.1 eV above the measured optical gap.", "Coordinates of k are in the reciprocal axes of the conventional cell.", "The remaining notes are on the crystal's structure and ground state.", "r²SCAN leaves the 4f electron of trivalent Ce at the Fermi level, which can make an insulator a metal. A partly filled 4f shell has several states in r²SCAN, and a calculation can end in one that is up to 0.1 eV per atom above the lowest."], "caution": "Some of these results are doubtful; see the notes after them.", "structure": {"cell": {"a": 7.454, "b": 12.909, "c": 7.744, "beta": 108.71}, "sites": [["Ba", "2a", 0, 0, 0], ["Ba", "4g", 0, 0.333, 0], ["Ce", "2d", 0, 0.5, 0.5], ["Th", "4h", 0, 0.1665, 0.5], ["P", "4i", 0.2399, 0, 0.7092], ["P", "8j", 0.2345, 0.335, 0.7089]], "relaxed_in": "r²SCAN+rVV10", "starting_structure": "a calculated one from the Alexandria database"}, "values": {"refractive_index_at_long_wavelengths": 3.46, "electronic_permittivity": 11.9, "refractive_index_at_589_nm": 2.95, "refractive_index_at_589_nm_by_polarisation": {"along b": 2.92, "at 6° from a": 2.97, "nearly perpendicular to the ab plane": 2.97}, "birefringence_at_long_wavelengths": 0.252, "birefringence_at_589_nm": 0.046, "abbe_number": null, "onset_of_direct_absorption_at_1_per_μm_eV": 1.06, "onset_above_band_gap_eV": 0.19, "onset_of_direct_absorption_at_10_per_μm_eV": 1.19, "direct_absorption_at_589_nm_per_μm": 27, "efficiency_of_an_ideal_solar_cell_0.5_μm_thick_by_direct_absorption_percent": 24.0}, "ground_state": {"method": "r²SCAN+rVV10", "program": "dft", "energy_above_hull_meV_per_atom": 13, "magnetic_order": "none"}, "notes_on_the_results": {"notes": ["Every transition is moved up by 0.28 eV, which makes the least direct gap 1.06 eV, as in HSE06. The band gap in HSE06 is 0.87 eV, and without phonons nothing is absorbed between the two.", "The transition across r²SCAN+rVV10's least direct gap, at the zone-boundary point k = (0.5, 0.5, −0.5), is weak: its Kane energy 2|p|²/m is 0.85 eV, as a mean over polarisations. The first transition at that point whose mean Kane energy is 1 eV or more lies 2.74 eV higher.", "The polarisations' onsets lie close together: their spread, from where one reaches 1 per μm to where all do, is 0.02 eV.", "Up to 8 eV, the mean ε₂, smoothed by 0.1 eV, has peaks of 12 at 1.6 eV, 7.8 at 2.8 eV and 8.4 at 6.2 eV.", "Light of 589 nm lies above the direct gap, so the index there is the real part of a complex one, which we haven't tested and which can change fast with the wavelength. The mean index rises by 0.0715 from 656 to 486 nm, for an Abbe number of 27.2, which doesn't count, since the crystal absorbs at or near those wavelengths.", "Sunlight (AM1.5G) offers 52.1 mA/cm² above the band gap of 0.87 eV, of which a film 500 nm thick on a mirror, with no reflection at its front, absorbs 45.1 by direct transitions. With only the radiative loss of a perfect absorber with that gap, a film's efficiency would be 24.0%.", "Spin–orbit coupling, which is left out, narrows the least direct gap by 0.14 eV, and may move the onsets by as much.", "The remaining notes are on the crystal's structure and ground state.", "At its size, the gap in r²SCAN+rVV10 is typically 20 to 40% too narrow, by our tests, and can be under half the real one.", "Its Ce comes out tetravalent, with no moment, which is doubtful in a compound without N, O, F or Cl: in our tests Ce was trivalent in all 30 such compounds that had a gap and a measured structure, though most of their formulas ask for that. So the real crystal, if it exists, may have moments on Ce, and then a narrower gap or none, whatever the method's usual error."]}, "run_times": {"this_property": ["HSE06 single point with band energies (12 atoms, 45 k-points, bands at 9 k-points): 3.0 min on 16 vCPUs (AMD EPYC).", "r²SCAN+rVV10 single point with independent-particle optics (12 atoms, 100 k-points, 162 bands, k·p interpolation between the k-points): 22 s on 16 vCPUs (AMD EPYC).", "r²SCAN+rVV10 single point with independent-particle optics (12 atoms, 100 k-points, 1 k-point for the optics, 71 empty bands): 48 s on 16 vCPUs (Intel Xeon).", "Together these used 66 vCPU-minutes."]}}